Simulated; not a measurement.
{"formula": "BaGaAs", "space_group": "P3m1", "property": "band gap", "method": {"name": "HSE06, without phonons or spin–orbit coupling, but for the values that name the coupling", "program": "dft", "known_error": "In our tests on 27 semiconductors to which it gave under 1 eV, HSE06 missed the measured gap by 0.2 eV on average."}, "notes": ["HSE06's band edges were sought on its k-mesh, at points where the ground state's bands lie at or near their edges, and where its own levels pointed to a narrower gap. So a place that symmetry doesn't fix is usually taken from those bands, and is only rough.", "Coordinates of k are in the reciprocal axes of the conventional cell."], "values": {"band_gap_eV": 0.47, "gap_type": "indirect", "valence_top_at": "near k = (0.14, 0, 0.33)", "conduction_bottom_at": "Γ", "least_direct_gap_eV": 0.96, "least_direct_gap_at": "near k = (0.13, 0, 0.32)", "band_gap_with_spin_orbit_eV": 0.44}, "structure": {"cell": {"a": 4.326, "c": 5.211}, "sites": [["Ba", "1a", 0, 0, 0], ["Ga", "1b", "1/3", "2/3", 0.4008], ["As", "1c", "2/3", "1/3", 0.5809]], "relaxed_in": "r²SCAN+rVV10", "starting_structure": "a calculated one from the Alexandria database"}, "ground_state": {"method": "r²SCAN+rVV10", "program": "dft", "energy_above_hull_meV_per_atom": 121, "band_gap_eV": 0.31, "magnetic_order": "none"}, "notes_on_the_results": {"notes": ["The gap with spin–orbit coupling is HSE06's, less the 0.03 eV that the coupling takes from the gap in r²SCAN on this structure."]}, "run_times": {"this_property": ["HSE06 single point with band energies (3 atoms, 240 k-points, bands at 6 k-points): 19 s on 16 vCPUs (AMD EPYC).", "r²SCAN single point, 2 runs (3 atoms): 5 s (135 k-points) and 8 s (525 k-points) on 4 vCPUs (AMD EPYC).", "r²SCAN single point with band energies, 4 runs (3 atoms, 288 k-points): from 6 s (bands at 12 k-points) to 14 s (bands at 171 k-points) on 4 vCPUs (AMD EPYC), summing to 35 s.", "r²SCAN+SOC single point with band energies (3 atoms, 240 k-points, with a search for the band edges over many further k-points): 19 s on 4 vCPUs (AMD EPYC).", "Together these used 9.5 vCPU-minutes.", "Of these, the runs added for a study of the band edges with spin–orbit coupling (methods run: r²SCAN, r²SCAN+SOC) used 4.5 vCPU-minutes.", "A calculation may also rest on runs that weren't added for it."]}}